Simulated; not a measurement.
{"formula": "SrLa2Ni4Ga2", "space_group": "C2/m", "property": "relaxed structure and formation energy", "method": {"name": "r²SCAN", "program": "dft", "known_error": "On alloys and other crystals with few anions or none in our tests, it missed measured formation enthalpies by 0.05 eV per atom and volumes by 1.5% on average. Its competing phases and elements may have used any of our builds. Put on one zero, their energies agreed within 0.13 meV per atom in nine of ten, but about one magnetic run in fifty ended in another state."}, "notes": ["A learned potential took the relaxation's first steps, and DFT finished it. No distortion of lower symmetry was looked for, except any that an order of spins or orbitals brings, so the crystal may be unstable against one.", "The hull is built from a list of measured and predicted phases of these elements, in the same method. Most of those were relaxed by a learned potential and then loosely by DFT, which in a few left the potential's cell as it was.", "In our tests the cohesive energies of 22 transition metals missed by 0.4 eV per atom on average, and a compound carries its elements' errors in proportion.", "The states at the Fermi level are averaged over about 0.1 eV.", "A label such as Ni1 counts that element's sites, in the structure's order.", "Our list of phases has no other structure of this formula, so none was compared."], "values": {"formation_energy_eV_per_atom": -0.423, "energy_above_hull_meV_per_atom": 32, "cohesive_energy_eV_per_atom": 4.19, "band_gap_eV": 0.0, "states_at_fermi_level_per_eV_per_atom": 0.61, "unenhanced_sommerfeld_coefficient_mJ_per_K2_per_mol_of_atoms": 1.43, "density_g_per_cm3": 6.87, "volume_Å3_per_atom": 19.85, "magnetic_order": "none", "dimensions_of_bonding": 3, "is_polar": false, "nearest_neighbours_Å": {"Ni–Ga": 2.39, "Sr–Ni": 2.92, "La–Ni": 2.94}, "neighbours": {"Sr": "8 Ni (2 at 2.92, 2 at 3.30 and 4 at 3.31 Å, the nearest two 180° apart), 6 Ga at 3.51 Å and 4 La at 3.78 Å", "La": "6 Ni at 2.94 to 3.10 Å, 4 Ga (1 at 3.24, 1 at 3.29 and 2 at 3.43 Å), 3 La (1 at 3.43 and 2 at 3.76 Å) and 2 Sr at 3.78 Å", "Ni1": "2 Ga at 2.53 Å, 2 Ni at 2.59 and 2.69 Å, 5 La (2 at 3.00, 2 at 3.04 and 1 at 3.10 Å) and 1 Sr at 3.30 Å", "Ni2": "3 Ga (2 at 2.39 and 1 at 2.44 Å), 3 Ni (2 at 2.56 and 1 at 2.59 Å), 3 Sr (1 at 2.92 and 2 at 3.31 Å) and 1 La at 2.94 Å", "Ga": "5 Ni (2 at 2.39, 1 at 2.44 and 2 at 2.53 Å), 4 La (1 at 3.24, 1 at 3.29 and 2 at 3.43 Å) and 3 Sr at 3.51 Å [icosahedron]"}, "lowest_mixture_of_other_formulas": [{"formula": "LaNiGa", "space_group": "P2_1/c", "share_of_atoms": 0.444, "formation_energy_eV_per_atom": -0.615, "structure_is_from": "the Materials Project"}, {"formula": "LaNi4Ga", "space_group": "Cmmm", "share_of_atoms": 0.444, "formation_energy_eV_per_atom": -0.408, "structure_is_by_analogy": true}, {"formula": "Sr", "share_of_atoms": 0.111}], "energy_above_that_mixture_meV_per_atom": 32}, "structure": {"cell": {"a": 10.611, "b": 4.175, "c": 8.191, "beta": 100.01}, "sites": [["Sr", "2a", 0, 0, 0], ["La", "4i", 0.3821, 0, 0.6195], ["Ni", "4i", 0.0924, 0, 0.6349], ["Ni", "4i", 0.2551, 0, 0.9106], ["Ga", "4i", 0.3176, 0, 0.2123]], "relaxed_in": "r²SCAN", "before_relaxation": {"source": "a calculated one from the Open Quantum Materials Database", "space_group": "C2/m", "cell": {"a": 10.545, "b": 4.188, "c": 8.295, "beta": 99.67}, "sites": [["Sr", "2a", 0, 0, 0], ["La", "4i", 0.379, 0, 0.6215], ["Ni", "4i", 0.0877, 0, 0.6337], ["Ni", "4i", 0.2569, 0, 0.9115], ["Ga", "4i", 0.3195, 0, 0.2143]]}}, "notes_on_the_results": {"notes": ["The formation energy is relative to fcc Sr (ferromagnetic in r²SCAN, unlike the real metal; the moments lower that metal by about 8 meV per Sr atom), double hcp La, ferromagnetic fcc Ni and α-Ga.", "No lower state came from starting with parallel or opposed spins."]}, "run_times": {"relaxation_and_ground_state": ["The learned potential PET-OMat, first guess at the structure, which DFT may not use (9 atoms): 12 s on 4 vCPUs (AMD EPYC).", "r²SCAN single point, 4 runs (9 atoms): from 13 s (200 k-points, light settings) to 21 s (60 k-points, spin-polarised) on 4 vCPUs (AMD EPYC), summing to 65 s.", "r²SCAN single point, 9 runs: from 7 s (9 atoms, 200 k-points, spin-polarised, light settings) to 26 s (18 atoms, 120 k-points, spin-polarised, light settings) on 16 vCPUs (AMD EPYC), summing to 1.9 min.", "r²SCAN relaxation (9 atoms, 225 k-points, 5 steps): 10 s on 16 vCPUs (AMD EPYC).", "r²SCAN single point with band energies (9 atoms, 240 k-points, bands at 348 k-points): 20 s on 16 vCPUs (AMD EPYC).", "Together these used 44 vCPU-minutes."]}}